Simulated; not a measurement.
{"formula": "Ba3Sn2S7", "space_group": "P2_1/c", "property": "Bader charges", "method": {"name": "r²SCAN+rVV10, with Bader's analysis of the density", "program": "our DFT code", "known_error": "In our tests on over 100 crystals, our DFT code's and VASP's mean charges of an element differed by 0.01 e in the median, and by about 0.3 e at most, in perchlorates, where our DFT code's match a calculation with all the electrons."}, "notes": ["Sites are numbered by element in the order of the structure's list, and are given only where an element's atoms differ by 0.05 e or more.", "A Bader charge is not an oxidation state: in a salt it's usually smaller, and in an alloy it also counts how the atoms share the space.", "Our own script averages the atoms' charges, and gives any maximum of the density on a bond between two like atoms of a non-metal or metalloid to those atoms.", "The values leave out spin–orbit coupling.", "The remaining notes are on the crystal's structure and ground state.", "The gap in r²SCAN+rVV10 is typically 20 to 30% too narrow, by our tests."], "values": {"mean_charges_e": {"Ba": 1.52, "Sn": 1.57, "S": -1.1}, "charges_of_unlike_sites_e": {"S1": -1.11, "S2": -1.06, "S3": -1.13, "S4": -1.1, "S5": -1.14, "S6": -1.06, "S7": -1.1}, "mean_basin_volumes_Å3": {"Ba": 27.3, "Sn": 17.5, "S": 32.6}}, "structure": {"cell": {"a": 11.081, "b": 6.77, "c": 18.745, "beta": 100.89}, "sites": [["Ba", "4e", 0.0115, 0.2204, 0.1079], ["Ba", "4e", 0.2416, 0.2227, 0.8342], ["Ba", "4e", 0.4411, 0.2289, 0.6103], ["Sn", "4e", 0.2247, 0.7018, 0.1957], ["Sn", "4e", 0.2945, 0.7021, 0.5032], ["S", "4e", 0.0453, 0.5623, 0.23], ["S", "4e", 0.1733, 0.5802, 0.0667], ["S", "4e", 0.1813, 0.1003, 0.989], ["S", "4e", 0.2524, 0.047, 0.1924], ["S", "4e", 0.2674, 0.6805, 0.8816], ["S", "4e", 0.4059, 0.5297, 0.2467], ["S", "4e", 0.5, 0.7256, 0.5614]], "relaxed_in": "r²SCAN+rVV10", "starting_structure": "a measured one from the Crystallography Open Database"}, "ground_state": {"method": "r²SCAN+rVV10", "program": "our DFT code", "energy_above_hull_meV_per_atom": 9, "magnetic_order": "none"}, "run_times": {"this_property": ["Our DFT code, r²SCAN+rVV10 single point with Bader charges (48 atoms, 36 k-points): 58 s on 16 vCPUs (AMD EPYC)."]}}